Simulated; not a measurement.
{"formula": "Ti2VIr", "space_group": "Fm-3m", "property": "relaxed structure and formation energy", "method": {"name": "r²SCAN", "program": "dft", "known_error": "On magnetic metals in our tests, it missed measured formation enthalpies by 0.08 eV per atom and volumes by 2% on average. Its competing phases and elements may have used any of our builds. Put on one zero, their energies agreed within 0.13 meV per atom in nine of ten, but about one magnetic run in fifty ended in another state."}, "notes": ["A learned potential took the relaxation's first steps, and DFT finished it. No distortion of lower symmetry was looked for, except any that an order of spins or orbitals brings, so the crystal may be unstable against one.", "The values with spin–orbit coupling rest on a further run, with no atom moved and the spins started along c. All the others leave it out.", "The hull is built from a list of measured and predicted phases of these elements, in the same method. Most of those were relaxed by a learned potential and then loosely by DFT, which in a few left the potential's cell as it was.", "In our tests the cohesive energies of 22 transition metals missed by 0.4 eV per atom on average, and a compound carries its elements' errors in proportion.", "The states at the Fermi level are averaged over about 0.1 eV.", "The formation energy is relative to ω-Ti (lower in r²SCAN than its usual form), bcc V and fcc Ir.", "Our list of phases has no other structure of this formula, so none was compared.", "The relaxed crystal is itself among the listed phases, one from the Materials Project.", "r²SCAN can give a metal moments that are too large, or that the real one lacks, and can choose the wrong order."], "values": {"formation_energy_eV_per_atom": -0.667, "energy_above_hull_meV_per_atom": 0, "cohesive_energy_eV_per_atom": 5.96, "band_gap_eV": 0.0, "states_at_fermi_level_per_eV_per_atom": 0.73, "unenhanced_sommerfeld_coefficient_mJ_per_K2_per_mol_of_atoms": 1.72, "density_g_per_cm3": 9.39, "volume_Å3_per_atom": 14.99, "magnetic_order": "ferromagnetic", "kind_of_order_is_decided_in_this_method": true, "net_moment_μB_per_formula_unit": 1.89, "formation_energy_with_spin_orbit_eV_per_atom": -0.67, "band_gap_with_spin_orbit_eV": 0.0, "states_at_fermi_level_with_spin_orbit_per_eV_per_atom": 0.74, "dimensions_of_bonding": 3, "is_polar": false, "nearest_neighbours_Å": {"Ti–Ir": 2.69, "Ti–V": 2.69}, "neighbours": {"Ti": "4 Ir at 2.69 Å, 4 V at 2.69 Å and 6 Ti at 3.11 Å", "V": "8 Ti at 2.69 Å and 6 Ir at 3.11 Å", "Ir": "8 Ti at 2.69 Å and 6 V at 3.11 Å"}, "lowest_mixture_of_other_formulas": [{"formula": "Ti3Ir", "space_group": "Pm-3n", "share_of_atoms": 0.444, "formation_energy_eV_per_atom": -0.614, "structure_is_from": "the Materials Project"}, {"formula": "Ti3VIr2", "space_group": "P-3m1", "share_of_atoms": 0.333, "formation_energy_eV_per_atom": -0.799, "structure_is_by_analogy": true}, {"formula": "V7Ir", "space_group": "I4/mmm", "share_of_atoms": 0.222, "formation_energy_eV_per_atom": -0.31, "structure_is_from": "Alexandria"}], "energy_above_that_mixture_meV_per_atom": -58}, "structure": {"cell": {"a": 6.213}, "sites": [["Ti", "8c", 0.25, 0.25, 0.25], ["V", "4a", 0, 0, 0], ["Ir", "4b", 0.5, 0.5, 0.5]], "relaxed_in": "r²SCAN", "before_relaxation": {"source": "a calculated one from the Materials Project", "space_group": "Fm-3m", "cell": {"a": 6.217}, "sites": [["Ti", "8c", 0.25, 0.25, 0.25], ["V", "4a", 0, 0, 0], ["Ir", "4b", 0.5, 0.5, 0.5]]}}, "run_times": {"relaxation_and_ground_state": ["The learned potential PET-OMat, first guess at the structure, which DFT may not use (4 atoms): 9 s on 4 vCPUs (AMD EPYC).", "r²SCAN single point, 6 runs: from 3 s (4 atoms, 6×6×6 k-mesh, spin-polarised) to 10 s (8 atoms, 512 k-points, spin-polarised, light settings) on 4 vCPUs (AMD EPYC), summing to 33 s.", "r²SCAN single point, 4 runs (spin-polarised): from 7 s (16 atoms, 256 k-points, light settings) to 15 s (16 atoms, 432 k-points) on 16 vCPUs, summing to 44 s.", "r²SCAN relaxation (4 atoms, 9×9×9 k-mesh, spin-polarised, 4 steps): 6 s on 4 vCPUs (AMD EPYC).", "r²SCAN relaxation, 3 runs (spin-polarised): from 7 s (8 atoms, 392 k-points, 4 steps) to 19 s (16 atoms, 196 k-points, 5 steps) on 16 vCPUs, summing to 35 s.", "r²SCAN single point with band energies (4 atoms, 15×15×15 k-mesh, bands at 132 k-points, spin-polarised): 9 s on 4 vCPUs (AMD EPYC).", "r²SCAN single point with density of states (4 atoms, 13×13×13 k-mesh, spin-polarised): 14 s on 4 vCPUs (AMD EPYC).", "r²SCAN+SOC single point with density of states (4 atoms, 13×13×13 k-mesh): 20 s on 16 vCPUs (Intel Xeon).", "Together these used 31 vCPU-minutes."]}}